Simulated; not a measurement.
{"formula": "FeCoNi2", "space_group": "P4/mmm", "property": "relaxed structure and formation energy", "method": {"name": "r²SCAN", "program": "dft", "known_error": "On magnetic metals in our tests, it missed measured formation enthalpies by 0.08 eV per atom and volumes by 2% on average. Its competing phases and elements may have used any of our builds. Put on one zero, their energies agreed within 0.13 meV per atom in nine of ten, but about one magnetic run in fifty ended in another state."}, "notes": ["A learned potential took the relaxation's first steps, and DFT finished it. No distortion of lower symmetry was looked for, except any that an order of spins or orbitals brings, so the crystal may be unstable against one.", "The hull is built from a list of measured and predicted phases of these elements, in the same method. Most of those were relaxed by a learned potential and then loosely by DFT, which in a few left the potential's cell as it was.", "In our tests the cohesive energies of 22 transition metals missed by 0.4 eV per atom on average, and a compound carries its elements' errors in proportion.", "The states at the Fermi level are averaged over about 0.1 eV.", "The formation energy is relative to ferromagnetic bcc Fe, ferromagnetic fcc Co (lower in r²SCAN than its usual form) and ferromagnetic fcc Ni.", "Our list of phases has no other structure of this formula, so none was compared.", "r²SCAN puts the magnetic metals Cr, Fe and Co too low in energy beside many of their compounds, so one that has been made can seem unstable, most of all where that element is among its competing phases. In our tests, the formation energies of CoSb, Co₂P, Zr₂Co, HfCo₂, FeGe, FeSi and Cr₃Si lay about 0.1 to 0.2 eV per atom above measured ones, but those of Pt's alloys with Cr or Fe (CrPt₃, FePt, FePt₃ and Fe₃Pt) lay about as far below.", "r²SCAN can give a metal moments that are too large, or that the real one lacks, and can choose the wrong order."], "values": {"formation_energy_eV_per_atom": -0.103, "energy_above_hull_meV_per_atom": 23, "cohesive_energy_eV_per_atom": 4.78, "band_gap_eV": 0.0, "states_at_fermi_level_per_eV_per_atom": 0.59, "unenhanced_sommerfeld_coefficient_mJ_per_K2_per_mol_of_atoms": 1.39, "density_g_per_cm3": 8.87, "volume_Å3_per_atom": 10.87, "magnetic_order": "ferromagnetic", "kind_of_order_is_decided_in_this_method": true, "net_moment_μB_per_formula_unit": 5.98, "dimensions_of_bonding": 3, "is_polar": false, "nearest_neighbours_Å": {"Fe–Co": 2.46, "Ni–Ni": 2.46}, "neighbours": {"Fe": "4 Co at 2.46 Å and 8 Ni at 2.50 Å [cuboctahedron]", "Co": "4 Fe at 2.46 Å and 8 Ni at 2.50 Å [cuboctahedron]", "Ni": "4 Ni at 2.46 Å, 4 Fe at 2.50 Å and 4 Co at 2.50 Å [cuboctahedron]"}, "shortest_distances_of_other_pairs_Å": {"Fe–Fe": 3.48, "Co–Co": 3.48}, "lowest_mixture_of_other_formulas": [{"formula": "FeNi3", "space_group": "Pm-3m", "share_of_atoms": 0.6, "formation_energy_eV_per_atom": -0.13, "structure_is_from": "the Materials Project"}, {"formula": "FeCo", "space_group": "Pm-3m", "share_of_atoms": 0.2, "formation_energy_eV_per_atom": -0.219, "structure_is_from": "the Materials Project"}, {"formula": "Co3Ni", "space_group": "P6_3/mmc", "share_of_atoms": 0.2, "formation_energy_eV_per_atom": -0.021, "structure_is_from": "the Materials Project"}], "energy_above_that_mixture_meV_per_atom": 23}, "structure": {"cell": {"a": 3.482, "c": 3.584}, "sites": [["Fe", "1a", 0, 0, 0], ["Co", "1c", 0.5, 0.5, 0], ["Ni", "2e", 0, 0.5, 0.5]], "relaxed_in": "r²SCAN", "before_relaxation": {"source": "a calculated one from the Alexandria database", "space_group": "P4/mmm", "cell": {"a": 3.517, "c": 3.599}, "sites": [["Fe", "1a", 0, 0, 0], ["Co", "1c", 0.5, 0.5, 0], ["Ni", "2e", 0, 0.5, 0.5]]}}, "notes_on_the_results": {"notes": ["The relaxed crystal is itself among the listed phases, one from Alexandria."]}, "run_times": {"relaxation_and_ground_state": ["The learned potential PET-OMat, first guess at the structure, which DFT may not use (4 atoms): 7 s on 4 vCPUs (Intel Xeon).", "r²SCAN single point, 17 runs: from 6 s (4 atoms, 686 k-points, light settings) to 37 s (8 atoms, 384 k-points, spin-polarised, light settings) on 4 vCPUs (AMD EPYC), summing to 4.2 min.", "r²SCAN single point (16 atoms, 192 k-points, spin-polarised, light settings): 9 s on 16 vCPUs (AMD EPYC).", "r²SCAN relaxation (4 atoms, 864 k-points, spin-polarised, 5 steps): 17 s on 4 vCPUs (AMD EPYC).", "r²SCAN relaxation, 3 runs (spin-polarised): from 15 s (4 atoms, 4,704 k-points, 5 steps) to 20 s (8 atoms, 432 k-points, 5 steps) on 16 vCPUs (AMD EPYC), summing to 52 s.", "r²SCAN single point with band energies (4 atoms, 4,704 k-points, bands at 410 k-points, spin-polarised): 12 s on 16 vCPUs (AMD EPYC).", "Together these used 38 vCPU-minutes."]}}